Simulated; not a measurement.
{"formula": "Tl3USb3S8", "space_group": "R-3m", "property": "vacancy", "of": {"defect": "U vacancy", "charge": 0}, "method": {"name": "r²SCAN+rVV10 supercell, relaxed in a fixed cell", "program": "dft", "known_error": "In 25 pure metals the vacancy's energy was 0.3 eV from the measured one on average and up to 1.1 eV off, and five vacancies other than O's in compounds with a gap were 0.2 to 1.1 eV too low; no alloy or metallic compound was checked, and of magnetic compounds only two oxides, whose O vacancies were 0.3 and 0.9 eV too high."}, "notes": ["Only the neutral defect was calculated, though in a crystal with a gap a charged one may cost less.", "The values leave out spin–orbit coupling.", "The remaining notes are on the crystal's structure and ground state.", "A partly filled 5f shell has several states in r²SCAN, and a calculation can end in one that is up to 0.1 eV per atom above the lowest, with another gap and another ranking of the magnetic orders.", "The ground state's moments on uranium are the spins alone, without the orbital moments that spin–orbit coupling brings. The real moments on uranium, and their order, may be quite different, or they may vanish.", "r²SCAN puts the filled 5f levels of uranium too high and the empty ones too low, so the real gap may be much wider than r²SCAN's.", "The ground state's band edges weren't searched for again with spin–orbit coupling, so its gap with that may be too wide. The ground state's two gaps alone don't show whether spin–orbit coupling has inverted the bands.", "With spin–orbit coupling a gap in r²SCAN+rVV10 is usually too narrow, unless the bands are inverted, so it needn't be nearer the real one than the gap without.", "r²SCAN+rVV10 can choose the wrong magnetic order, or give one to a crystal that really has none."], "caution": "Some of these results are doubtful; see the notes after them.", "values": {"formation_energy_with_its_atom_put_in_its_element_eV": null, "element_as": null, "change_of_net_moment_muB": null}, "structure": {"cell": {"a": 7.999, "c": 22.064}, "sites": [["Tl", "9d", 0.5, 0, 0.5], ["U", "3a", 0, 0, 0], ["Sb", "9e", 0.5, 0, 0], ["S", "6c", 0, 0, 0.2643], ["S", "18h", 0.1647, 0.8353, 0.067]], "relaxed_in": "r²SCAN+rVV10", "starting_structure": "a calculated one from the Alexandria database"}, "ground_state": {"method": "r²SCAN+rVV10", "program": "dft", "energy_above_hull_meV_per_atom": 52, "magnetic_order": "antiferromagnetic"}, "notes_on_the_results": {"notes": ["Those differ slightly, which adds to the error of any difference between the runs, and can by itself fail a check.", "Another defect let the crystal relax to a form that is 4 meV per atom lower, so the crystal is unstable at 0 K, and these numbers are for the undistorted form.", "Its energy isn't settled. It changes the moments of atoms over 5.8 Å away by up to 0.7 μB, so the supercell has left the crystal's magnetic state. In a supercell of 90 atoms that repeats every 13.9 Å, the calculation gave 4.52 eV for the vacancy, against α-U (space group Cmcm). Relaxed again without the vacancy, the supercell stays 0.09 eV above the undistorted crystal, so the vacancy is set against the undistorted one, with only 0.05 eV taken off for that. The cell's net moment changed by 2.00 μB. A lone vacancy's energy in this crystal may be very different, so nothing here counts as a value. A learned potential (PET-OMat) gave DFT its first guess. Eight further starting structures for DFT had a new bond or two between the vacancy's anions, or one anion moved into the empty site. Those gave no clearly lower form.", "The remaining notes are on the crystal's structure and ground state.", "In its magnetic order, a distortion strains the crystal by up to 0.4%, which is averaged out in the structure that is given."]}, "run_times": {"this_property": ["The learned potential PET-OMat, relaxations of a supercell with a vacancy (89 atoms, 1 defect position): 44 s on 16 vCPUs (AMD EPYC).", "r²SCAN+rVV10 relaxation in a fixed cell, 10 runs (5 k-points, spin-polarised): from 2.9 min (89 atoms, 11 steps) to 27 min (89 atoms, 18 steps) on 16 vCPUs, summing to 2.0 h.", "r²SCAN+rVV10 single point (30 atoms, 81 k-points, spin-polarised): 18 min on 16 vCPUs (Intel Xeon).", "r²SCAN+rVV10 single point (89 atoms, 5 k-points, spin-polarised): 51 min on 32 vCPUs (Intel Xeon).", "r²SCAN+rVV10 single point, 3 runs (spin-polarised): from 22 s (30 atoms, 15 k-points) to 7.4 min (89 atoms, 3×3×3 k-mesh) on 16 vCPUs (Intel Xeon), summing to 14 min.", "r²SCAN+rVV10 single point, with its SCF unconverged (89 atoms, 5 k-points, spin-polarised): 28 min on 16 vCPUs (Intel Xeon).", "Together these used 76 vCPU-hours.", "Its runs, timed or not, include those on the perfect crystal, but not any shared ones behind its element's energy."]}}